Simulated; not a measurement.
{"formula": "C11H15BO3", "space_group": "P-1", "property": "Bader charges", "method": {"name": "r²SCAN+rVV10, with Bader's analysis of the density", "program": "our DFT code", "known_error": "In our tests on over 100 crystals, our DFT code's and VASP's mean charges of an element differed by 0.01 e in the median, and by about 0.3 e at most, in perchlorates, where our DFT code's match a calculation with all the electrons."}, "notes": ["Sites are numbered by element in the order of the structure's list, and are given only where an element's atoms differ by 0.05 e or more.", "A Bader charge is not an oxidation state: in a salt it's usually smaller, and in an alloy it also counts how the atoms share the space.", "Our own script averages the atoms' charges, and gives any maximum of the density on a bond between two like atoms of a non-metal or metalloid to those atoms.", "The remaining notes are on the crystal's structure and ground state.", "In a crystal of molecules, the gap in r²SCAN+rVV10 was typically 35 to 45% narrower than by G₀W₀ in our tests."], "values": {"mean_charges_e": {"C": 0.02, "H": 0.11, "B": 2.3, "O": -1.37}, "charges_of_unlike_sites_e": {"C1": -0.05, "C2": -0.05, "C3": -0.62, "C4": 0.96, "C5": -0.02, "C6": -0.04, "C7": -0.03, "C8": -0.03, "C9": 0.1, "C10": -0.02, "C11": -0.03, "H1": 0.08, "H2": 0.07, "H3": 0.02, "H4": 0.0, "H5": 0.0, "H6": 0.06, "H7": 0.01, "H8": 0.03, "H9": 0.06, "H10": 0.65, "H11": 0.64, "H12": 0.0, "H13": 0.04, "H14": -0.01, "H15": 0.0, "O1": -1.19, "O2": -1.45, "O3": -1.47}, "mean_basin_volumes_Å3": {"C": 9.9, "H": 6.1, "B": 2.1, "O": 17.5}}, "structure": {"cell": {"a": 6.931, "b": 7.729, "c": 10.366, "alpha": 97.26, "beta": 94.43, "gamma": 107.62}, "sites": [["C", "2i", 0.0141, 0.089, 0.2633], ["C", "2i", -0.0092, 0.197, 0.6678], ["C", "2i", 0.0788, 0.0532, 0.6691], ["C", "2i", 0.0535, 0.3541, 0.5984], ["C", "2i", 0.1283, 0.3418, 0.0734], ["C", "2i", 0.1813, 0.8104, 0.2679], ["C", "2i", 0.1854, 0.0972, 0.1982], ["C", "2i", 0.268, 0.9538, 0.2019], ["C", "2i", 0.2862, 0.2634, 0.1342], ["C", "2i", 0.409, 0.2145, 0.0266], ["C", "2i", 0.4331, 0.4085, 0.2425], ["H", "2i", -0.0428, 0.4444, 0.6072], ["H", "2i", 0.0513, 0.8003, 0.736], ["H", "2i", 0.0176, 0.2384, -0.0001], ["H", "2i", 0.0453, 0.3934, 0.1463], ["H", "2i", 0.2049, 0.4571, 0.0251], ["H", "2i", 0.2502, 0.7024, 0.2726], ["H", "2i", 0.3139, 0.1005, 0.9527], ["H", "2i", 0.3521, 0.448, 0.3218], ["H", "2i", 0.4021, 0.9544, 0.155], ["H", "2i", 0.3294, 0.2612, 0.5296], ["H", "2i", 0.4227, 0.8598, 0.5589], ["H", "2i", 0.4678, 0.3333, 0.9774], ["H", "2i", 0.4518, 0.645, 0.7152], ["H", "2i", 0.5112, 0.532, 0.2025], ["H", "2i", 0.4599, 0.8213, 0.9339], ["B", "2i", 0.2677, 0.0298, 0.6], ["O", "2i", 0.1955, 0.3936, 0.5321], ["O", "2i", 0.3098, 0.8705, 0.6078], ["O", "2i", 0.3869, 0.1587, 0.5363]], "relaxed_in": "r²SCAN+rVV10", "starting_structure": "a measured one from the Crystallography Open Database"}, "ground_state": {"method": "r²SCAN+rVV10", "program": "our DFT code", "energy_above_hull_meV_per_atom": 143, "magnetic_order": "none"}, "notes_on_the_results": {"notes": ["The remaining notes are on the crystal's structure and ground state.", "Its volume ends 9% smaller and its cell's c ends 7% shorter than in the measured structure from which it began. The calculation leaves out thermal and zero-point expansion."]}, "run_times": {"this_property": ["Our DFT code, r²SCAN+rVV10 single point with Bader charges (60 atoms, 80 k-points): 81 s on 16 vCPUs (Intel Xeon)."]}}